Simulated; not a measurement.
{"material": "amorphous SiO₂/largely crystalline HfO₂ with an oxide layer of 50% Tb and 50% Ti", "family": "dipole layers between amorphous silica and largely crystalline hafnia", "design": {"dopant": "Tb", "codopant": "Ti", "share": 50}, "added_cations_1e14_per_cm2": {"Tb": 3.63, "Ti": 3.63}, "method": "Learned potentials made this structure. NEP89 quenched the two films, and PET-MAD relaxed them, and then, with every mass set to 25 u, melted the middle of the stack at 5000 K, held it at 3200 K for 4.5 ps, cooled it to 1400 K in 9 ps and then to 100 K, and relaxed it. r²SCAN in our DFT code at 500 eV (PAW, Γ point, dipole correction) then relaxed it for up to 12 steps, towards 0.12 eV/Å. Atoms tagged 0 stayed where the potentials put them, and those tagged 2 moved as one body. The undoped stacks' and crystalline oxides' values were calculated beforehand in our DFT code, with the same PAW files. A threshold shift is the vacuum step of a blank, which is the same stack with a layer of HfO₂, less this stack's. The learned potential is poor for open 4f shells, so it melted Y in place of Tb, and only the DFT relaxation tells the two apart. There Tb is trivalent, with its 4f electrons held in the core, so their levels are left out of the gap.", "check_against_measurements": "This method missed its check: for six elements, differences between mean shifts were 0.32 V off, where 0.25 was allowed and predicting no change gives 0.44. That supports a large change's direction, and not its size. The other quantities are unchecked. No measured shift was compared for Tb. Measured with Ti alone, in other stacks: about +0.25 V for 1 nm of its oxide (Maeng et al., Applied Physics Letters 96, 082905, 2010).", "limits": "There is no silicon channel, gate metal or fixed charge, and the layer was put at the interface by hand. The potentials have no explicit long-range electrostatics. PET-MAD's energies favour large dipoles more than r²SCAN's do, so it probably exaggerates differences between layers. The slab's free faces can set its gap. The melt's height is fixed by an assumed volume for each oxide, which the added thickness mostly repeats.", "note": "This is one small glass. Its step scatters from glass to glass by 0.6 to 1.2 V, depending on the layer, so only the mean of many is a prediction. A state's shares are as our DFT code divides it among the atoms, and another division would give other shares.", "caution": "Some of these results are doubtful; see the notes after them.", "zero_of_the_shifts": "The blank only adds HfO₂ to HfO₂, which should shift nothing, yet its vacuum step lies 0.26 ± 0.05 V from that of the stack with no layer, for an unknown cause. So the zero of these shifts is unsure by about that much, and those from the blank were mostly more negative than the measured ones. This layer's mean shift is negative from the blank and positive from the stack with no layer, so the calculation doesn't show which way it moves a threshold.", "threshold_shift_of_all_cells_V": {"mean": -0.234, "standard_error": 0.068, "cells": 128, "mean_from_the_stack_with_no_layer": 0.031}, "r2SCAN": {"vacuum_step_hafnia_less_silica_eV": -0.539, "slab_gap_eV": 3.013, "highest_filled_state_shares": {"O": 0.95, "Si": 0.0, "Hf": 0.04, "Ti": 0.0, "Tb": 0.01}, "lowest_empty_state_shares": {"O": 0.21, "Si": 0.0, "Hf": 0.04, "Ti": 0.75, "Tb": 0.0}, "threshold_shift_V": -1.08, "largest_force_left_eV_per_angstrom": 0.057, "dopants": {"Tb": {"effective_coordination_number": 5.61, "oxygen_bond_angstrom": 2.296, "share_of_its_oxygens_on_Si": 0.32, "share_of_its_oxygens_on_Hf": 0.59}, "Ti": {"effective_coordination_number": 4.19, "oxygen_bond_angstrom": 1.859, "share_of_its_oxygens_on_Si": 0.29, "share_of_its_oxygens_on_Hf": 0.53}}, "Si_O_Si_bridges": 43, "oxygens_on_one_Si": 10, "O_O_bonds": 0}, "structure_from_the_learned_potentials": {"cell_angstrom": [10.5, 10.5, 29.0], "elements": "O O O O O O Si Si O Si Si O Si Si O O O Si O O O O O Si O Si O O O O O O Si O O Si Si Si O Si O O O O Si O O O Si O O Si Si Si O Si O O O Si O Si O O O Si O O O Si O O O Hf O Hf O O Hf O O O O O Hf Hf O O O O O O Hf O Hf O O O O Hf O O O O O O Hf Hf Hf Hf O O Hf O O O Hf Hf O O O Hf O O O Hf Hf Hf O Hf O O O Hf Hf O O Hf O O O O O Hf O Ti O Ti Ti O O Tb Tb O Ti O O O O Tb O Tb O O O O", "tags": "0100101101011100000011111000011001011101100101010000111000100011111111112112211222121222121121121111222111121211222221222121222221211211121121111111111111111111111111", "positions_angstrom": [[6.141, 8.973, 7.3], [10.317, 3.434, 11.969], [9.391, 1.949, 9.06], [10.166, 5.298, 6.254], [0.95, 7.802, 9.868], [6.963, 2.756, 8.413], [8.343, 3.192, 9.136], [8.694, 0.806, 12.678], [1.742, 6.793, 5.482], [4.478, 8.731, 10.452], [8.683, 5.002, 6.86], [7.535, 10.261, 13.082], [8.718, 3.65, 12.089], [2.566, 8.233, 12.802], [5.403, 3.307, 6.455], [3.148, 7.397, 7.659], [1.824, 9.548, 7.983], [3.17, 6.574, 6.254], [3.683, 3.306, 8.433], [4.172, 9.455, 9.05], [5.81, 9.373, 11.136], [8.237, 2.381, 13.025], [6.828, 6.031, 10.51], [3.641, 3.209, 10.127], [4.537, 7.136, 10.244], [0.199, 6.823, 6.004], [8.494, 9.266, 6.576], [4.538, 7.1, 5.526], [6.724, 8.22, 5.005], [2.113, 1.959, 14.107], [10.109, 2.145, 15.846], [7.877, 6.436, 6.639], [0.592, 8.653, 8.57], [2.107, 4.308, 13.026], [10.077, 9.801, 9.054], [9.042, 0.426, 9.513], [0.33, 7.121, 11.182], [6.45, 9.129, 12.637], [7.638, 0.006, 8.814], [7.816, 6.478, 11.726], [3.281, 9.092, 11.562], [3.407, 5.007, 6.506], [8.854, 4.558, 8.434], [0.845, 5.624, 11.145], [5.357, 8.448, 5.943], [8.187, 5.115, 12.575], [4.016, 9.436, 6.285], [8.942, 0.518, 11.115], [8.147, 7.855, 5.794], [7.968, 3.675, 6.175], [6.979, 1.038, 6.467], [7.304, 10.127, 7.288], [2.62, 3.517, 14.349], [5.33, 5.744, 9.926], [2.453, 9.44, 13.937], [4.506, 4.257, 7.422], [0.11, 7.644, 7.406], [5.345, 5.358, 8.335], [3.486, 7.01, 13.251], [3.329, 9.028, 7.734], [9.567, 7.525, 5.026], [6.842, 2.643, 6.803], [7.997, 3.444, 10.672], [10.043, 0.533, 13.503], [0.857, 10.049, 15.926], [2.048, 8.99, 15.535], [4.039, 1.928, 11.044], [4.588, 2.679, 17.64], [4.561, 4.503, 10.639], [1.229, 4.176, 11.671], [9.209, 7.149, 11.203], [2.063, 3.468, 10.499], [10.319, 3.541, 23.993], [0.822, 5.673, 15.955], [1.677, 5.327, 18.272], [10.317, 10.232, 22.468], [5.068, 9.113, 22.18], [4.04, 6.272, 16.094], [5.049, 6.6, 19.936], [5.067, 6.391, 21.981], [5.068, 3.862, 22.171], [6.815, 3.542, 23.991], [3.418, 10.452, 20.315], [8.567, 9.117, 22.175], [5.036, 1.267, 19.802], [6.817, 4.98, 22.461], [10.32, 6.348, 23.933], [10.315, 1.098, 23.945], [3.422, 2.518, 20.049], [1.566, 9.112, 22.176], [8.505, 3.249, 18.287], [3.344, 7.771, 20.126], [1.566, 7.639, 23.565], [10.353, 7.712, 20.08], [3.313, 9.188, 18.578], [8.568, 3.867, 22.179], [6.669, 8.509, 16.557], [10.237, 5.229, 20.234], [7.53, 5.874, 18.108], [6.923, 9.193, 18.622], [5.075, 1.141, 21.984], [8.567, 6.394, 21.978], [3.314, 8.788, 23.995], [6.855, 5.166, 20.32], [10.238, 2.459, 20.067], [10.054, 5.015, 14.69], [1.559, 1.356, 19.888], [1.567, 2.393, 23.57], [5.992, 6.567, 16.778], [5.067, 7.641, 23.568], [3.313, 5.216, 20.313], [6.736, 1.663, 16.07], [10.32, 4.978, 22.462], [3.318, 6.345, 23.937], [1.572, 6.389, 21.979], [10.316, 8.789, 23.992], [3.317, 10.226, 22.467], [8.537, 6.732, 19.831], [6.817, 6.348, 23.936], [6.818, 8.79, 23.994], [8.568, 1.146, 21.984], [1.58, 6.722, 19.825], [1.569, 3.86, 22.175], [6.767, 0.046, 20.322], [3.319, 3.539, 23.992], [3.318, 4.978, 22.462], [8.566, 7.644, 23.563], [5.069, 2.394, 23.566], [3.32, 1.097, 23.936], [8.449, 1.487, 19.816], [1.563, 1.14, 21.987], [6.805, 7.803, 20.173], [5.145, 10.442, 18.206], [6.818, 10.232, 22.469], [10.466, 3.967, 18.717], [8.408, 0.196, 18.333], [1.8, 0.091, 18.407], [8.568, 2.394, 23.57], [6.604, 2.581, 19.735], [10.353, 0.031, 20.321], [6.822, 1.099, 23.944], [6.498, 4.292, 16.454], [1.577, 2.808, 18.372], [3.267, 3.965, 18.641], [1.035, 7.878, 12.429], [5.377, 2.744, 15.966], [7.101, 7.645, 12.602], [0.551, 1.08, 14.911], [6.8, 4.195, 18.612], [5.242, 9.47, 13.652], [4.233, 3.933, 14.432], [8.652, 3.79, 15.84], [5.489, 10.18, 15.799], [1.68, 8.018, 18.229], [4.445, 5.901, 14.437], [1.421, 7.521, 15.434], [4.539, 1.42, 14.801], [5.041, 5.18, 18.411], [2.05, 4.114, 15.723], [10.377, 9.358, 18.472], [9.853, 5.12, 17.181], [3.823, 0.728, 12.89], [5.078, 7.819, 18.293], [8.592, 8.118, 18.36], [3.404, 9.272, 16.38], [6.118, 6.298, 14.717]]}, "structure_after_r2SCAN": {"cell_angstrom": [10.5, 10.5, 29.0], "elements": "O O O O O O Si Si O Si Si O Si Si O O O Si O O O O O Si O Si O O O O O O Si O O Si Si Si O Si O O O O Si O O O Si O O Si Si Si O Si O O O Si O Si O O O Si O O O Si O O O Hf O Hf O O Hf O O O O O Hf Hf O O O O O O Hf O Hf O O O O Hf O O O O O O Hf Hf Hf Hf O O Hf O O O Hf Hf O O O Hf O O O Hf Hf Hf O Hf O O O Hf Hf O O Hf O O O O O Hf O Ti O Ti Ti O O Tb Tb O Ti O O O O Tb O Tb O O O O", "tags": "0100101101011100000011111000011001011101100101010000111000100011111111112112211222121222121121121111222111121211222221222121222221211211121121111111111111111111111111", "positions_angstrom": [[6.141, 8.973, 7.3], [10.298, 3.345, 11.853], [9.391, 1.949, 9.06], [10.166, 5.298, 6.254], [0.975, 7.766, 9.829], [6.963, 2.756, 8.413], [8.34, 3.19, 9.146], [8.648, 0.77, 12.678], [1.742, 6.793, 5.482], [4.46, 8.681, 10.427], [8.683, 5.002, 6.86], [7.426, 10.287, 13.054], [8.725, 3.619, 12.08], [2.532, 8.103, 12.712], [5.403, 3.307, 6.455], [3.148, 7.397, 7.659], [1.824, 9.548, 7.983], [3.17, 6.574, 6.254], [3.683, 3.306, 8.433], [4.172, 9.455, 9.05], [5.788, 9.324, 11.106], [8.255, 2.363, 13.052], [6.796, 5.99, 10.519], [3.66, 3.148, 10.11], [4.511, 7.095, 10.207], [0.199, 6.823, 6.004], [8.494, 9.266, 6.576], [4.538, 7.1, 5.526], [6.724, 8.22, 5.005], [2.083, 1.789, 13.955], [10.18, 1.912, 15.849], [7.877, 6.436, 6.639], [0.592, 8.653, 8.57], [2.055, 4.215, 12.972], [10.077, 9.801, 9.054], [9.04, 0.426, 9.516], [0.332, 7.009, 11.088], [6.435, 9.068, 12.604], [7.638, 0.006, 8.814], [7.835, 6.435, 11.686], [3.228, 9.014, 11.493], [3.407, 5.007, 6.506], [8.854, 4.558, 8.434], [0.87, 5.52, 11.004], [5.357, 8.448, 5.943], [8.216, 5.092, 12.547], [4.016, 9.436, 6.285], [8.905, 0.508, 11.112], [8.147, 7.855, 5.794], [7.968, 3.675, 6.175], [6.979, 1.038, 6.467], [7.304, 10.127, 7.288], [2.596, 3.336, 14.23], [5.307, 5.706, 9.931], [2.409, 9.276, 13.865], [4.506, 4.257, 7.422], [0.11, 7.644, 7.406], [5.345, 5.358, 8.335], [3.471, 6.874, 13.073], [3.329, 9.028, 7.734], [9.567, 7.525, 5.026], [6.842, 2.643, 6.803], [7.959, 3.408, 10.679], [9.981, 0.405, 13.486], [0.806, 9.796, 15.839], [2.005, 8.748, 15.435], [4.105, 1.854, 10.963], [4.512, 2.475, 17.336], [4.53, 4.472, 10.638], [1.214, 4.082, 11.594], [9.217, 7.035, 11.063], [2.073, 3.326, 10.477], [10.272, 3.242, 23.825], [0.776, 5.417, 15.822], [1.616, 5.053, 18.082], [10.27, 9.932, 22.3], [5.021, 8.814, 22.013], [4.021, 6.058, 15.904], [4.991, 6.312, 19.769], [5.02, 6.092, 21.813], [5.021, 3.562, 22.003], [6.769, 3.243, 23.823], [3.378, 10.162, 20.167], [8.52, 8.817, 22.007], [4.997, 0.966, 19.698], [6.77, 4.681, 22.294], [10.273, 6.048, 23.765], [10.268, 0.799, 23.777], [3.405, 2.234, 19.824], [1.52, 8.812, 22.008], [8.438, 2.993, 18.117], [3.301, 7.484, 19.974], [1.52, 7.34, 23.397], [10.316, 7.437, 19.894], [3.278, 8.906, 18.433], [8.522, 3.567, 22.011], [6.627, 8.269, 16.402], [10.193, 4.947, 20.064], [7.462, 5.629, 17.964], [6.875, 8.898, 18.49], [5.028, 0.841, 21.816], [8.521, 6.095, 21.811], [3.268, 8.488, 23.827], [6.808, 4.859, 20.155], [10.177, 2.187, 19.89], [10.071, 4.674, 14.538], [1.509, 1.086, 19.722], [1.521, 2.093, 23.402], [5.969, 6.326, 16.585], [5.02, 7.341, 23.4], [3.257, 4.923, 20.126], [6.769, 1.536, 15.851], [10.273, 4.679, 22.294], [3.271, 6.046, 23.769], [1.525, 6.09, 21.811], [10.269, 8.49, 23.824], [3.27, 9.926, 22.299], [8.495, 6.455, 19.673], [6.77, 6.049, 23.768], [6.771, 8.49, 23.826], [8.522, 0.847, 21.816], [1.536, 6.435, 19.656], [1.522, 3.56, 22.007], [6.741, -0.244, 20.17], [3.272, 3.24, 23.824], [3.272, 4.678, 22.294], [8.52, 7.345, 23.396], [5.022, 2.095, 23.398], [3.273, 0.798, 23.768], [8.399, 1.203, 19.643], [1.517, 0.84, 21.819], [6.754, 7.506, 20.03], [5.109, 10.191, 18.069], [6.771, 9.933, 22.301], [10.405, 3.692, 18.543], [8.339, -0.066, 18.153], [1.778, -0.173, 18.261], [8.521, 2.094, 23.402], [6.533, 2.292, 19.53], [10.292, -0.242, 20.139], [6.775, 0.8, 23.776], [6.473, 4.131, 16.242], [1.52, 2.535, 18.22], [3.213, 3.686, 18.425], [0.998, 7.738, 12.364], [5.365, 2.596, 15.736], [7.207, 7.649, 12.554], [0.578, 0.868, 14.86], [6.749, 3.938, 18.464], [5.198, 9.279, 13.599], [4.209, 3.738, 14.242], [8.598, 3.468, 15.697], [5.475, 10.031, 15.736], [1.657, 7.736, 18.059], [4.406, 5.717, 14.234], [1.39, 7.276, 15.288], [4.533, 1.243, 14.647], [4.996, 4.901, 18.236], [2.073, 3.891, 15.64], [10.333, 9.087, 18.28], [9.784, 4.876, 17.019], [3.804, 0.584, 12.764], [5.046, 7.548, 18.139], [8.534, 7.845, 18.211], [3.368, 9.038, 16.261], [6.076, 6.115, 14.503]]}, "notes_on_the_results": {"known_limit": "Where our DFT code holds a lanthanide's 4f shell in the core, it uses pslibrary's PAW files with an added f projector. That projector was set by agreement with VASP, so a repeat in VASP isn't wholly independent. "}, "run_times": ["melt and quench of 2 cells with the learned potential PET-MAD, 64 runs (166 atoms): 2,041 to 7,983 s each on 4 vCPUs (AMD EPYC, Intel Xeon).", "r²SCAN relaxation in our DFT code, 128 runs (166 atoms): 125 to 1,268 s each on 16 vCPUs (AMD EPYC, Intel Xeon).", "HSE06 single point in our DFT code, 4 runs (166 atoms): 578 to 921 s each on 16 vCPUs (AMD EPYC, Intel Xeon)."]}